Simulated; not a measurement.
{"formula": "CdO", "space_group": "Fm-3m", "property": "relaxed structure and ground state", "method": {"name": "RPBE", "program": "dft", "in_general": "The crystal is relaxed with density functional theory in a plane-wave PAW code, using RPBE, a GGA functional, with spin. DFT starts from a learned potential's guess (PET-MAD or PET-OMat) where that lies near the starting structure, and from the starting structure too where the guess goes far. A few collinear magnetic orders are tried wherever a moment survives, and the relaxation keeps the starting symmetry unless such an order lowers it. All this is at 0 K, for perfectly ordered crystals, without zero-point energy, spin–orbit coupling, a Hubbard U or long-range dispersion forces."}, "structure": {"cell": {"a": 4.824}, "sites": [["Cd", "4a", 0, 0, 0], ["O", "4b", 0.5, 0.5, 0.5]], "relaxed_in": "RPBE", "starting_structure": "a measured one from the Crystallography Open Database", "before_relaxation": {"space_group": "Fm-3m", "cell": {"a": 4.696}, "sites": [["Cd", "4a", 0, 0, 0], ["O", "4b", 0.5, 0.5, 0.5]]}}, "values": {"volume_Å3_per_atom": 14.03, "density_g_per_cm3": 7.6, "formation_energy_eV_per_atom": -0.887, "band_gap_eV": 0.0, "magnetic_order": "none"}, "measured": ["Measured at an unlisted temperature: a = 4.696 Å (Zhang, Physics and Chemistry of Minerals, 1999; COD 9006671). The relaxed volume is 8.4% larger."], "notes_on_the_results": {"notes": ["Relaxed CdO: space group Fm-3m, 2 atoms in the primitive cell, 14.03 Å³ per atom, 7.60 g/cm³", "Neighbours: Cd has 6 O at 2.41 Å [CdO₆ octahedron]. O has 6 Cd at 2.41 Å. The shortest Cd–Cd distance is 3.41 Å.", "Formation energy: −0.887 eV per atom, from hcp Cd (space group P6_3/mmc) and O₂ molecules.", "Magnetism: no moments. No lower state came from starting with parallel spins.", "Band gap (RPBE): none, as the valence and conduction bands overlap, by at least 0.47 eV. The density of states at the Fermi level, averaged over about 0.1 eV, is 0.05 per eV per atom."]}, "run_times": {"this_calculation": ["RPBE single point, 4 runs (2 atoms): from 1 s (9×9×9 k-mesh, light settings) to 2 s (9×9×9 k-mesh, spin-polarised, light settings) on 4 vCPUs (Intel Xeon), summing to 6 s.", "RPBE relaxation, 2 runs (2 atoms): 8 s (15×15×15 k-mesh, 5 steps) and 8 s (19×19×19 k-mesh, 4 steps) on 4 vCPUs (Intel Xeon).", "RPBE single point with band energies, 3 runs (2 atoms, 12×12×12 k-mesh): from 2 s (bands at 5 k-points) to 6 s (bands at 756 k-points) on 4 vCPUs (Intel Xeon), summing to 11 s.", "Together these used 2.2 vCPU-minutes."]}}